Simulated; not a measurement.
{"formula": "Sc3Co2NiSn3", "space_group": "P-62m", "property": "a calculation that gave no result", "of": {"calculation": "magnetocrystalline anisotropy", "settings": {"functional": "r2SCAN", "self-consistent": false}}, "method": {"name": "magnetocrystalline anisotropy, for the crystal as relaxed in r²SCAN", "program": "dft"}, "notes": ["The remaining notes are on the crystal's structure and ground state.", "r²SCAN puts the magnetic metals Cr, Fe and Co too low in energy beside many of their compounds, so one that has been made can seem unstable, most of all where that element is among its competing phases.", "r²SCAN can give a metal moments that are too large, or that the real one lacks, and can choose the wrong order."], "structure": {"cell": {"a": 7.298, "c": 3.414}, "sites": [["Sc", "3f", 0.3949, 0, 0], ["Co", "2d", "1/3", "2/3", 0.5], ["Ni", "1a", 0, 0, 0], ["Sn", "3g", 0.727, 0, 0.5]], "relaxed_in": "r²SCAN", "starting_structure": "a calculated one from the Open Quantum Materials Database"}, "ground_state": {"method": "r²SCAN", "program": "dft", "energy_above_hull_meV_per_atom": 20, "magnetic_order": "antiferromagnetic"}, "notes_on_the_results": {"notes": ["The anisotropy is not settled, since the spins' response to spin–orbit coupling comes out unstable. An unstable response may be the method's fault, or the calculated collinear order may be no minimum."]}, "run_times": {"this_calculation": ["r²SCAN single point with force-theorem magnetic anisotropy, stopped by an error, 3 runs (9 atoms, 275 k-points, spin-polarised): 33 to 63 s each on 16 vCPUs (AMD EPYC), summing to 2.4 min."]}}